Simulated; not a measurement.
{"formula": "CrPd5Pt2", "space_group": "Pbam", "property": "orbital make-up of the electronic states", "method": {"name": "r²SCAN, with Löwdin's projections of the states", "program": "our DFT code", "known_error": "In our tests on 61 crystals, our DFT code and VASP agreed within 0.05 eV on a centre and 1 point on a share nine times in ten, but another choice of orbitals often changes a share by 10 to 60% of itself, and typically moves a centre by 0.1 eV, or by 0.3 for an early metal's d and 0.7 for a metal's p."}, "notes": ["Our DFT code projects the states on free atoms' orbitals, made orthogonal by Löwdin's method, and our own script averages over energy, so counts and shares are approximate.", "A shell's centre is the mean energy of the middle 80% of its filled states, over all its element's atoms, and its marks are the means around their 10% and 90% points. Its count includes its share of the bonds, so a formally empty shell has one too.", "Energies are from the Fermi level, and states are counted down to −12 eV, or −17 for Cr 3d. A shell may have gaps between its marks, so its centre is a mean and needn't be a level. Weight in a distant band can pull a mark far out, and the centre too.", "Densities of states are of both spins, and are converged to about 5%, except beside narrow peaks and in dips. Those at the Fermi level are averaged over about 0.1 eV, so beside a steep edge they take in its tail.", "The rest of the states lies in shells that aren't named, such as most elements' outer s, or in no orbital, as between the atoms. Most metals' empty p shells aren't projected on, so their neighbours' counts and shares take in part of that weight.", "These states are calculated without spin–orbit coupling, which would split Pt 5d.", "The remaining notes are on the crystal's structure and ground state.", "r²SCAN puts the magnetic metals Cr, Fe and Co too low in energy beside many of their compounds, so one that has been made can seem unstable, most of all where that element is among its competing phases.", "r²SCAN can give a metal moments that are too large, or that the real one lacks, and can choose the wrong order."], "structure": {"cell": {"a": 5.511, "b": 11.001, "c": 3.916}, "sites": [["Cr", "2a", 0, 0, 0], ["Pd", "2c", 0, 0.5, 0], ["Pd", "4g", 0.0018, 0.2459, 0], ["Pd", "4h", 0.2498, 0.8747, 0.5], ["Pt", "4h", 0.2461, 0.121, 0.5]], "relaxed_in": "r²SCAN", "starting_structure": "a calculated one from the Alexandria database"}, "values": {"filled_shells": {"Cr 3d": {"electrons_per_atom": 4.8, "centre_eV": -2.02, "lower_mark_eV": -4.7, "upper_mark_eV": -0.3}, "Pd 4d": {"electrons_per_atom": 9.3, "centre_eV": -2.77, "lower_mark_eV": -5.0, "upper_mark_eV": -0.6}, "Pt 5d": {"electrons_per_atom": 9.0, "centre_eV": -3.14, "lower_mark_eV": -5.2, "upper_mark_eV": -0.7}}, "states_at_the_fermi_level_per_eV_per_atom": 1.37, "mean_states_per_eV_per_atom_in_ranges_from_the_fermi_level": {"−1.5 to 0 eV": 1.52, "−0.3 to 0 eV": 1.58, "0 to 0.3 eV": 1.08, "0 to 1.5 eV": 0.5}, "shares_at_the_fermi_level_percent": {"Pd 4d": 56, "Pt 5d": 25, "Cr 3d": 13, "the rest": 6}, "states_at_the_fermi_level_per_eV_per_atom_of_its_element": {"Cr 3d": 1.42, "Pd 4d": 1.23, "Pt 5d": 1.35}}, "ground_state": {"method": "r²SCAN", "program": "our DFT code", "energy_above_hull_meV_per_atom": 19, "magnetic_order": "antiferromagnetic"}, "notes_on_the_results": {"notes": ["Within 1.5 eV of the Fermi level the density of states, per eV and atom and averaged over about 0.1 eV, is highest (1.82) at the lower end of that range. Within 1.5 eV of the Fermi level it is lowest (0.23) at +0.90 eV."]}, "run_times": {"this_property": ["Our DFT code, r²SCAN single point with density of states (32 atoms, 140 k-points, 648-point k-mesh for the density of states, spin-polarised): 2.7 min on 16 vCPUs (AMD EPYC)."]}}